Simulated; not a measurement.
{"formula": "AgScSnSe4", "space_group": "Imma", "property": "plasma frequency and Fermi velocity", "method": {"name": "r²SCAN+rVV10", "program": "The DFT code and BoltzTraP2 26.3.1", "known_error": "In our tests on 28 metals, its plasma frequencies missed the measured ones by 13% in the median and were mostly too high, most of all in the magnets Fe and FeSn, at 1.7 and 2.6 times the measured."}, "notes": ["The remaining notes are on the crystal's structure and ground state.", "r²SCAN+rVV10 puts Cu's and Ag's filled d levels too high, so such a compound's gap is typically 0.6 to 1.1 eV too narrow, and can close."], "caution": "Some of these results are doubtful; see the notes after them.", "structure": {"cell": {"a": 7.874, "b": 8.018, "c": 11.218}, "sites": [["Ag", "4e", 0, 0.25, 0.636], ["Sc", "4c", 0.25, 0.25, 0.25], ["Sn", "4a", 0, 0, 0], ["Se", "8h", 0, 0.0199, 0.2406], ["Se", "8i", 0.2362, 0.25, 0.0061]], "relaxed_in": "r²SCAN+rVV10", "starting_structure": "a calculated one from the Alexandria database"}, "values": {"plasma_frequency_eV": null, "rms_fermi_velocity_1e5_m_per_s": null, "resistivity_times_mean_free_path_1e-16_ohm_m2": null}, "ground_state": {"method": "r²SCAN+rVV10", "program": "dft", "energy_above_hull_meV_per_atom": 20, "magnetic_order": "none"}, "notes_on_the_results": {"notes": ["BoltzTraP2 interpolated the bands from 4913 irreducible k-points. The sums over the Fermi surface are at 300 K, without spin–orbit coupling. The plasma frequency is Drude's, unscreened. All electrons are taken to have one mean free path λ, which isn't calculated. Correlations that make electrons heavier are left out. The figures below failed a check, so they are only a guide, and aren't given as values.", "The plasma frequency is 0.36 eV along a, 0.28 along c and 0.21 along b, with a root mean square of 0.29. The root-mean-square velocity is 2.53 × 10⁵ m/s. On their own k-mesh, these sums have 0.013 states per eV and atom at the Fermi level.", "The resistivity times λ is 1200 × 10⁻¹⁶ Ω m² along a, 1800 along c and 2900 along b, with a harmonic mean of 1700. A product of over 999 isn't given as a value, since it is only rough, and the k-mesh's noise can make it far too low.", "With under 0.02 states per eV and atom at the Fermi level the sums are unsure, since the k-meshes may miss or misjudge such small pockets of carriers. The valence and conduction bands overlap by next to nothing, if at all, so the number of carriers depends strongly on the temperature."]}, "run_times": {"this_property": ["r²SCAN+rVV10 single point with band energies, 16 runs (14 atoms, 5×5×5 k-mesh): from 15 s (bands at 46 k-points) to 89 s (bands at 982 k-points) on 16 vCPUs (AMD EPYC), summing to 13 min.", "BoltzTraP2, band interpolation and Boltzmann transport, 5 runs (14 atoms, 5 bands): from 3 s (46 irreducible k-points) to 15 s (1,728 irreducible k-points) on 4 vCPUs (AMD EPYC), summing to 29 s.", "BoltzTraP2, band interpolation and Boltzmann transport (14 atoms, 5 bands, 4,913 irreducible k-points): 74 s on 32 vCPUs (Intel Xeon).", "Together these used 4.2 vCPU-hours."]}}